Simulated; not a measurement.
{"formula": "Ba4As2O", "space_group": "I4mm", "property": "second-order optical susceptibility", "method": {"name": "r²SCAN perturbation theory to third order, for the electrons at low frequency with the ions held, on the structure from r²SCAN+rVV10", "program": "The DFT code, with our own scripts for the figures over directions", "known_error": "In our tests on CdTe, ZnGeP₂, GaAs and ZnO, whose gaps in r²SCAN are under 1.5 eV, the largest entries were 1.2, 1.2, 1.35 and 3.2 times those measured with infrared light (ZnO's by Zu et al., arXiv:2304.14532), and a smaller entry was far rougher."}, "notes": ["The response has local fields but no excitons, and keeps r²SCAN's own gap, which is about 1.0 eV on its k-mesh, though a mesh can miss the band edges.", "d is half of χ⁽²⁾, in Voigt's notation with x, y and z along a, b and c. Symmetry, and Kleinman's at low frequency, gives the entries that aren't listed, and all change sign in the inverted crystal.", "A powder's d is Kurtz and Perry's root mean square over orientations, which ignores phase matching. The largest d is a size, without its sign."], "caution": "The crystal's structure or ground state is in some doubt; see the notes after the results.", "values": {"powder_d_pm_per_V": 19.1, "largest_d_with_pump_and_harmonic_polarised_alike_pm_per_V": 31.0, "light_polarised_for_that_d": "along c", "d_pm_per_V": {"d33": 31.0, "d31": -18.7}, "refractive_indices_for_light_polarised": {"across c": 2.783, "along c": 2.728}, "miller_ratio_pm_per_V": 0.065}, "structure": {"cell": {"a": 5.103, "c": 17.462}, "sites": [["Ba", "2a", 0, 0, 0], ["Ba", "2a", 0, 0, 0.354], ["Ba", "4b", 0, 0.5, 0.1724], ["As", "2a", 0, 0, 0.5366], ["As", "2a", 0, 0, 0.8075], ["O", "2a", 0, 0, 0.1531]], "relaxed_in": "r²SCAN+rVV10", "starting_structure": "a guess, made by putting other elements into another crystal's structure, and relaxing or resizing it with learned potentials"}, "ground_state": {"method": "r²SCAN+rVV10", "program": "dft", "energy_above_hull_meV_per_atom": 0, "magnetic_order": "none"}, "notes_on_the_results": {"notes": ["Miller's ratio is the powder's d over the cube of the mean linear susceptibility. The run bounds its own numerical error at 0.03 pm/V in an entry of d.", "The remaining notes are on the crystal's structure and ground state.", "At its size, the gap in r²SCAN+rVV10 is typically 20 to 40% too narrow, by our tests, and can be under half the real one."]}, "run_times": {"this_property": ["r²SCAN DFPT Raman tensors and χ⁽²⁾ with their ground state (7 atoms, 5×5×5 k-mesh, 12×12×12 k-mesh for the density and further k-points of its own for the field's response): 3.6 min on 16 vCPUs (AMD EPYC)."]}}